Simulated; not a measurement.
{"formula": "Cu2ScGaO4", "space_group": "P-3m1", "property": "point defect", "of": {"defect": "Cu on Sc's site"}, "method": {"name": "HSE06 supercell at one k-point, with the atoms held where r²SCAN left them after a search in PBEsol, and corrected for its size", "program": "VASP 6.6.1, with our DFT code for the band gap and the permittivities, and pydefect 0.10.1 for the correction"}, "notes": ["Charges from 0 to −4 were calculated, in a supercell of 96 atoms whose images lie 10.7 Å apart. There, at one mean-value k-point, away from Γ, VASP relaxed 20 defect structures with PBEsol, and then, with r²SCAN, the best at each charge that the defect held. A relaxation stops, often at its first step in the second functional, once it is predicted to gain under 4 meV more in the first or 8 meV in the second, and that gain is counted. One that runs out of steps may have up to 50 meV left. The size correction (after Kumagai and Oba) uses a static permittivity of 7.4 to 13.1 by axis.", "Each charge's spin was chosen at a k-point that splits degenerate levels, and in PBEsol unless another came close there, so a higher one may be the true one. Only the nearest neighbours are listed, so longer bonds may be left out.", "The remaining notes are on the crystal's structure and ground state.", "r²SCAN binds monovalent Cu in oxides too weakly against divalent Cu and the metal, by about 0.1 eV for each Cu atom in our test against measurement. So it makes Cu₂O unstable against CuO and Cu, though the real one is stable.", "r²SCAN puts Cu's and Ag's filled d levels too high, so such a compound's gap is typically 0.8 to 1.5 eV too narrow, and can close."], "caution": "Some of these results are doubtful; see the notes after them.", "values": {"host_band_gap_eV": 2.52, "stable_charges": [0, -1], "further_charges_may_be_stable": true, "transition_levels": [{"charges": "0/-1", "above_valence_band_eV": 0.33, "below_conduction_band_eV": 2.19}]}, "structure": {"cell": {"a": 3.092, "c": 11.411}, "sites": [["Cu", "2d", "1/3", "2/3", 0.2538], ["Sc", "1a", 0, 0, 0], ["Ga", "1b", 0, 0, 0.5], ["O", "2d", "1/3", "2/3", 0.0937], ["O", "2d", "1/3", "2/3", 0.4154]], "relaxed_in": "r²SCAN", "starting_structure": "a calculated one from the Open Quantum Materials Database"}, "ground_state": {"method": "r²SCAN", "program": "our DFT code", "energy_above_hull_meV_per_atom": 38, "magnetic_order": "none"}, "notes_on_the_results": {"notes": ["VASP then ran HSE06 on three of the defect's structures and on the perfect cell, with the atoms held. Those are the states that were stable in r²SCAN or might become so, with any other spin that lay lowest in PBEsol but that neither of the two could hold, and the hybrid hasn't tested any other charge. The valence-band top is the perfect cell's highest level, moved by r²SCAN's step from its k-point to the true top, and the gap of 2.5 eV is HSE06's by our DFT code.", "As the Fermi level rises through the gap, the defect's charge goes from 0 to −1. (0/−1) lies 0.33 eV above the valence-band top and 2.19 eV below the conduction-band bottom. No positive state was found to be stable in the gap.", "Counting from the valence-band top, the study from r²SCAN's energies, in the same gap, has (0/−1) at 1.21 eV; (−1/−2) at 2.40 eV.", "At a charge of −1, with one unpaired electron and 73% of the atoms' spin on one Cu, it has 6 O at 2.02 to 2.26 Å, where Sc had 6 O at 2.08 Å. At a charge of 0, with two unpaired electrons and 43% of the atoms' spin on one Cu, it has 6 O at 2.05 Å, where Sc had 6 O at 2.08 Å.", "Where Cu has a partly filled d or f shell, its levels are less sure, since its structures and spins come from semilocal functionals, and a hybrid too can misplace such a shell. No run was made at a positive charge, since the search stops where PBEsol shows no level of the defect's own for more holes, so such a state isn't ruled out.", "HSE06 often makes so wide a gap too narrow, by a few tenths of an eV or, in the widest, by over 2 eV, so levels may lie further from one edge or both than is given, and one just inside the true gap may be missed."], "on_the_method": {"known_error": "This sort of defect wasn't checked systematically, but donors' levels deeper than 0.1 eV were 0.3 eV from measured ones on average, and anion vacancies' 0.5 eV."}}, "run_times": {"this_property": ["Our DFT code, r²SCAN single point (8 atoms, 144 k-points): 5 s on 4 vCPUs (AMD EPYC).", "Our DFT code, HSE06 single point with band energies (8 atoms, 225 k-points, bands at 3 k-points): 69 s on 16 vCPUs (AMD EPYC).", "Our DFT code, r²SCAN single point with band energies (8 atoms, 225 k-points, bands at 4 k-points): 9 s on 4 vCPUs (AMD EPYC).", "Our DFT code, r²SCAN DFPT Γ-point phonons, permittivity and Born charges with their ground state (8 atoms, 225 k-points, further k-points of its own for the field's response): 17 s on 16 vCPUs (AMD EPYC).", "pydefect, finite-size charge corrections, 18 runs: 2 to 3 s each on 4 vCPUs, summing to 40 s.", "Its runs, timed or not, include those on the perfect crystal, and the semilocal search for the defect's structures."]}}